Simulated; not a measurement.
{"material": "amorphous SiO₂/largely crystalline HfO₂ with an oxide layer of 75% Ga and 25% Al", "family": "dipole layers between amorphous silica and largely crystalline hafnia", "design": {"dopant": "Al", "codopant": "Ga", "share": 75}, "added_cations_1e14_per_cm2": {"Al": 1.81, "Ga": 5.44}, "method": "Learned potentials made this structure. NEP89 quenched the two films, and PET-MAD relaxed them, and then, with every mass set to 25 u, melted the middle of the stack at 5000 K, held it at 3200 K for 4.5 ps, cooled it to 1400 K in 9 ps and then to 100 K, and relaxed it. r²SCAN at 500 eV (PAW, Γ point, dipole correction) then relaxed it for up to 12 steps, towards 0.12 eV/Å. Atoms tagged 0 stayed where the potentials put them, and those tagged 2 moved as one body. The undoped stacks' and crystalline oxides' values were calculated beforehand in the DFT code, with the same PAW files. A threshold shift is the vacuum step of a blank, which is the same stack with a layer of HfO₂, less this stack's.", "check_against_measurements": "This method missed its check: for six elements, differences between mean shifts were 0.32 V off, where 0.25 was allowed and predicting no change gives 0.44. That supports a large change's direction, and not its size. The other quantities are unchecked. Measured with Al alone, in other stacks: +40 mV for each 10¹⁴/cm² (Suarez-Segovia et al., IEEE Electron Device Letters), and +0.12 V for 0.56 nm of its oxide (Zheng et al., IEEE Transactions on Electron Devices, 2022). No measured shift was compared for Ga.", "limits": "There is no silicon channel, gate metal or fixed charge, and the layer was put at the interface by hand. The potentials have no explicit long-range electrostatics. PET-MAD's energies favour large dipoles more than r²SCAN's do, so it probably exaggerates differences between layers. The slab's free faces can set its gap. The melt's height is fixed by an assumed volume for each oxide, which the added thickness mostly repeats.", "note": "This is one small glass. Its step scatters from glass to glass by 0.6 to 1.2 V, depending on the layer, so only the mean of many is a prediction. A state's shares are as the DFT code divides it among the atoms, and another division would give other shares.", "zero_of_the_shifts": "The blank only adds HfO₂ to HfO₂, which should shift nothing, yet its vacuum step lies 0.26 ± 0.05 V from that of the stack with no layer, for an unknown cause. So the zero of these shifts is unsure by about that much, and those from the blank were mostly more negative than the measured ones.", "threshold_shift_of_all_cells_V": {"mean": 0.098, "standard_error": 0.073, "cells": 128, "mean_from_the_stack_with_no_layer": 0.363}, "r2SCAN": {"vacuum_step_hafnia_less_silica_eV": -0.794, "slab_gap_eV": 3.249, "highest_filled_state_shares": {"Si": 0.0, "O": 0.96, "Hf": 0.04, "Al": 0.0, "Ga": 0.0}, "lowest_empty_state_shares": {"Si": 0.0, "O": 0.37, "Hf": 0.62, "Al": 0.0, "Ga": 0.01}, "threshold_shift_V": -0.714, "largest_force_left_eV_per_angstrom": 0.062, "dopants": {"Al": {"effective_coordination_number": 4.13, "oxygen_bond_angstrom": 1.805, "share_of_its_oxygens_on_Si": 0.62, "share_of_its_oxygens_on_Hf": 0.38}, "Ga": {"effective_coordination_number": 4.1, "oxygen_bond_angstrom": 1.873, "share_of_its_oxygens_on_Si": 0.35, "share_of_its_oxygens_on_Hf": 0.7}}, "Si_O_Si_bridges": 41, "oxygens_on_one_Si": 14, "O_O_bonds": 0}, "structure_from_the_learned_potentials": {"cell_angstrom": [10.5, 10.5, 29.0], "elements": "Si O O O O O O Si O Si O O Si O Si Si O O O O O O O Si O Si Si Si O Si O O Si O Si O O O Si Si O O O O O O Si Si O O O O O O Si Si O O O O O Si Si O O O O Si O Si O Si O Hf Hf O Hf Hf Hf O O Hf Hf O O Hf Hf O Hf O O O O O O O Hf O Hf Hf O O O Hf O O O O O O Hf O O Hf O O O Hf O O O Hf O O O Hf O Hf O O O O O O O Hf Hf O Hf Hf O O O O O O O O O Al Ga Ga O Ga O Ga Ga O O O O O Al Ga", "tags": "00010101010100010110011010101001110000010110100111100011001011001011111012222121222122121121212221111221221122111111122222211221112121211221211111111111111111111111", "positions_angstrom": [[4.192, 7.309, 6.479], [10.113, 2.678, 7.155], [5.676, 0.878, 5.357], [3.979, 5.182, 12.509], [7.445, 2.252, 6.862], [3.953, 8.756, 12.699], [2.158, 2.069, 6.633], [5.371, 8.544, 12.009], [2.629, 6.923, 6.251], [1.443, 1.154, 12.533], [1.363, 6.406, 8.579], [2.237, 5.521, 10.819], [7.486, 5.762, 8.813], [6.693, 7.176, 8.7], [5.198, 10.013, 6.176], [8.923, 0.224, 9.859], [8.448, 8.192, 6.612], [7.431, 5.416, 10.41], [6.118, 7.094, 12.252], [10.499, 6.681, 6.212], [5.989, 3.708, 5.489], [3.765, 3.434, 10.369], [1.515, 8.088, 10.407], [3.377, 1.341, 7.429], [10.496, 10.326, 10.039], [1.363, 6.176, 6.952], [7.663, 0.156, 12.761], [5.959, 2.256, 6.239], [6.313, 9.798, 12.571], [1.162, 3.162, 7.315], [6.44, 9.789, 7.197], [8.466, 6.242, 12.68], [1.199, 6.52, 10.146], [9.674, 3.924, 12.149], [8.837, 1.728, 7.46], [5.156, 6.067, 6.119], [8.263, 9.516, 9.015], [6.666, 4.734, 7.859], [5.213, 7.354, 9.317], [9.873, 5.509, 12.275], [4.788, 8.552, 5.573], [6.5, 10.246, 15.722], [4.711, 5.952, 10.042], [4.737, 2.256, 7.339], [8.306, 0.354, 11.318], [1.644, 3.34, 8.87], [6.424, 5.077, 6.265], [5.369, 6.05, 16.554], [6.137, 6.691, 19.154], [5.048, 5.711, 14.938], [4.528, 3.15, 14.007], [8.926, 6.031, 8.13], [8.643, 1.626, 9.067], [3.774, 10.405, 6.845], [4.098, 4.751, 14.039], [7.067, 5.784, 11.992], [4.245, 7.67, 8.076], [7.83, 5.786, 5.764], [5.207, 8.575, 10.381], [1.404, 4.589, 6.628], [9.986, 8.558, 11.993], [0.598, 9.217, 11.062], [8.938, 6.659, 6.619], [8.978, 0.225, 6.847], [0.059, 1.497, 13.233], [2.813, 1.052, 8.926], [10.311, 6.083, 10.825], [2.542, 2.432, 9.87], [1.8, 2.052, 11.252], [3.733, 4.99, 10.908], [6.595, 4.434, 12.746], [8.029, 9.513, 7.405], [3.977, 5.75, 17.336], [9.571, 1.46, 23.216], [4.323, 9.294, 22.116], [0.824, 7.854, 23.64], [6.072, 1.458, 23.217], [8.388, 9.793, 15.998], [9.571, 6.71, 23.215], [6.562, 5.012, 17.013], [2.573, 8.177, 21.823], [7.821, 9.296, 22.119], [2.573, 6.706, 23.212], [3.913, 2.632, 17.271], [0.819, 5.414, 23.582], [0.822, 4.043, 22.114], [8.036, 3.555, 16.799], [7.817, 5.416, 23.589], [2.647, 3.351, 18.956], [4.429, 4.021, 19.859], [7.823, 2.608, 23.643], [7.736, 9.147, 20.038], [6.072, 2.929, 21.827], [9.977, 6.96, 19.131], [7.823, 7.858, 23.643], [4.322, 7.855, 23.641], [7.821, 4.046, 22.117], [7.921, 8.814, 17.659], [9.775, 5.062, 19.286], [3.021, 2.231, 15.356], [7.83, 4.198, 19.913], [2.572, 2.926, 21.822], [4.32, 2.605, 23.641], [9.892, 6.002, 15.425], [7.817, 0.167, 23.591], [9.56, 0.207, 21.632], [9.024, 3.931, 14.996], [1.617, 4.256, 17.583], [0.825, 2.605, 23.64], [2.568, 0.202, 21.63], [0.099, 1.202, 17.434], [1.253, 1.777, 15.986], [9.5, 2.932, 18.353], [2.614, 10.03, 19.387], [2.428, 9.173, 17.694], [1.006, 9.06, 14.377], [7.608, 1.756, 13.286], [0.823, 9.293, 22.115], [9.571, 8.181, 21.828], [6.067, 0.206, 21.631], [0.819, 0.164, 23.584], [4.322, 4.044, 22.114], [2.569, 5.452, 21.63], [1.124, 6.766, 16.196], [5.132, 10.146, 17.84], [6.072, 6.707, 23.216], [6.066, 5.455, 21.629], [5.553, 1.414, 16.95], [4.349, 9.154, 19.995], [6.578, 2.686, 15.655], [4.323, 0.164, 23.587], [3.281, 8.783, 15.236], [6.073, 8.18, 21.828], [0.891, 4.097, 19.994], [9.56, 5.456, 21.63], [6.108, 8.585, 18.92], [8.35, 1.947, 19.692], [9.572, 2.931, 21.828], [2.572, 1.457, 23.214], [9.508, 8.869, 19.055], [4.322, 5.413, 23.586], [1.914, 1.45, 18.85], [6.976, 2.15, 18.301], [9.256, 5.214, 17.226], [5.627, 7.674, 16.73], [1.606, 10.073, 12.043], [8.897, 1.263, 16.334], [0.844, 9.339, 19.966], [10.402, 9.636, 17.056], [2.699, 9.499, 13.67], [6.364, 3.023, 13.852], [2.409, 5.473, 16.516], [0.245, 5.918, 13.602], [9.341, 2.803, 13.504], [2.615, 0.952, 13.661], [4.828, 9.293, 16.087], [1.556, 8.667, 16.181], [9.396, 0.515, 19.021], [9.165, 7.821, 15.133], [2.721, 4.472, 14.924], [8.641, 9.926, 13.856], [4.229, 0.73, 15.584], [9.916, 8.642, 13.7], [5.988, 5.037, 19.73]]}, "structure_after_r2SCAN": {"cell_angstrom": [10.5, 10.5, 29.0], "elements": "Si O O O O O O Si O Si O O Si O Si Si O O O O O O O Si O Si Si Si O Si O O Si O Si O O O Si Si O O O O O O Si Si O O O O O O Si Si O O O O O Si Si O O O O Si O Si O Si O Hf Hf O Hf Hf Hf O O Hf Hf O O Hf Hf O Hf O O O O O O O Hf O Hf Hf O O O Hf O O O O O O Hf O O Hf O O O Hf O O O Hf O O O Hf O Hf O O O O O O O Hf Hf O Hf Hf O O O O O O O O O Al Ga Ga O Ga O Ga Ga O O O O O Al Ga", "tags": "00010101010100010110011010101001110000010110100111100011001011001011111012222121222122121121212221111221221122111111122222211221112121211221211111111111111111111111", "positions_angstrom": [[4.192, 7.309, 6.479], [10.113, 2.678, 7.155], [5.676, 0.878, 5.357], [4.062, 5.113, 12.469], [7.445, 2.252, 6.862], [4.057, 8.726, 12.657], [2.158, 2.069, 6.633], [5.476, 8.514, 11.985], [2.629, 6.923, 6.251], [1.556, 1.118, 12.505], [1.363, 6.406, 8.579], [2.278, 5.488, 10.816], [7.486, 5.762, 8.813], [6.693, 7.176, 8.7], [5.198, 10.013, 6.176], [8.981, 0.212, 9.83], [8.448, 8.192, 6.612], [7.467, 5.383, 10.394], [6.201, 7.055, 12.221], [10.499, 6.681, 6.212], [5.989, 3.708, 5.489], [3.817, 3.427, 10.296], [1.619, 8.067, 10.384], [3.377, 1.341, 7.429], [10.559, 10.295, 9.951], [1.363, 6.176, 6.952], [7.793, 0.092, 12.747], [5.959, 2.256, 6.239], [6.443, 9.739, 12.545], [1.162, 3.162, 7.315], [6.44, 9.789, 7.197], [8.555, 6.19, 12.654], [1.255, 6.506, 10.146], [9.747, 3.864, 12.062], [8.837, 1.728, 7.46], [5.156, 6.067, 6.119], [8.263, 9.516, 9.015], [6.666, 4.734, 7.859], [5.213, 7.354, 9.317], [9.951, 5.444, 12.231], [4.788, 8.552, 5.573], [6.678, 10.14, 15.654], [4.73, 5.951, 10.022], [4.737, 2.256, 7.339], [8.436, 0.319, 11.311], [1.644, 3.34, 8.87], [6.424, 5.077, 6.265], [5.56, 5.936, 16.48], [6.29, 6.519, 19.056], [5.196, 5.622, 14.867], [4.665, 3.068, 13.945], [8.926, 6.031, 8.13], [8.643, 1.626, 9.067], [3.774, 10.405, 6.845], [4.229, 4.665, 13.989], [7.15, 5.744, 11.978], [4.245, 7.67, 8.076], [7.83, 5.786, 5.764], [5.265, 8.578, 10.367], [1.404, 4.589, 6.628], [10.094, 8.538, 11.932], [0.69, 9.214, 10.996], [8.938, 6.659, 6.619], [8.978, 0.225, 6.847], [0.176, 1.441, 13.215], [2.813, 1.052, 8.926], [10.358, 6.073, 10.795], [2.569, 2.438, 9.854], [1.872, 2.076, 11.259], [3.777, 4.962, 10.878], [6.699, 4.384, 12.721], [8.029, 9.513, 7.405], [4.178, 5.639, 17.281], [9.743, 1.24, 23.134], [4.495, 9.073, 22.033], [0.996, 7.634, 23.557], [6.244, 1.238, 23.134], [8.561, 9.695, 15.942], [9.743, 6.489, 23.133], [6.765, 4.904, 16.892], [2.745, 7.956, 21.74], [7.993, 9.076, 22.036], [2.744, 6.486, 23.13], [4.076, 2.502, 17.224], [0.991, 5.193, 23.5], [0.994, 3.822, 22.031], [8.231, 3.399, 16.719], [7.989, 5.196, 23.506], [2.815, 3.203, 18.908], [4.609, 3.832, 19.788], [7.995, 2.388, 23.56], [7.901, 8.924, 19.956], [6.244, 2.708, 21.745], [10.136, 6.786, 19.027], [7.995, 7.637, 23.561], [4.493, 7.634, 23.559], [7.992, 3.826, 22.034], [8.104, 8.682, 17.577], [9.956, 4.888, 19.225], [3.19, 2.149, 15.326], [7.997, 4.031, 19.825], [2.744, 2.706, 21.739], [4.492, 2.385, 23.559], [10.056, 5.904, 15.387], [7.989, -0.054, 23.509], [9.732, -0.013, 21.549], [9.172, 3.839, 14.916], [1.81, 4.153, 17.548], [0.996, 2.384, 23.558], [2.74, -0.018, 21.548], [0.301, 1.056, 17.39], [1.432, 1.666, 15.945], [9.7, 2.776, 18.297], [2.785, 9.857, 19.325], [2.615, 9.033, 17.623], [1.158, 8.972, 14.3], [7.736, 1.687, 13.257], [0.994, 9.072, 22.032], [9.743, 7.96, 21.745], [6.239, -0.015, 21.549], [0.991, -0.057, 23.502], [4.494, 3.823, 22.032], [2.741, 5.232, 21.547], [1.298, 6.659, 16.124], [5.307, 10.016, 17.773], [6.244, 6.486, 23.133], [6.238, 5.235, 21.547], [5.718, 1.287, 16.898], [4.522, 8.963, 19.908], [6.734, 2.566, 15.603], [4.494, -0.057, 23.504], [3.436, 8.731, 15.175], [6.245, 7.959, 21.745], [1.057, 3.896, 19.93], [9.732, 5.236, 21.548], [6.275, 8.414, 18.811], [8.545, 1.789, 19.615], [9.744, 2.71, 21.745], [2.744, 1.237, 23.132], [9.675, 8.699, 18.985], [4.494, 5.192, 23.503], [2.083, 1.286, 18.79], [7.17, 1.97, 18.231], [9.445, 5.046, 17.156], [5.805, 7.567, 16.638], [1.708, 10.067, 11.959], [9.087, 1.16, 16.285], [1.019, 9.142, 19.886], [10.591, 9.506, 16.976], [2.827, 9.466, 13.632], [6.498, 2.961, 13.819], [2.595, 5.382, 16.493], [0.354, 5.834, 13.536], [9.445, 2.734, 13.417], [2.737, 0.893, 13.614], [5.001, 9.198, 16.006], [1.724, 8.564, 16.11], [9.564, 0.341, 18.948], [9.337, 7.724, 15.074], [2.865, 4.385, 14.889], [8.787, 9.843, 13.809], [4.416, 0.652, 15.488], [10.062, 8.554, 13.639], [6.155, 4.872, 19.653]]}, "run_times": ["melt and quench of 2 cells with the learned potential PET-MAD, 64 runs (164 atoms): 2,758 to 4,999 s each on 4 vCPUs (AMD EPYC, Intel Xeon).", "r²SCAN relaxation, 128 runs (164 atoms): 114 to 558 s each on 16 vCPUs (AMD EPYC, Intel Xeon).", "HSE06 single point, 4 runs (164 atoms): 427 to 525 s each on 16 vCPUs (AMD EPYC)."]}